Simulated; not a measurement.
{"formula": "NiAgZn6", "space_group": "P4/mmm", "property": "plasma frequency and Fermi velocity", "method": {"name": "r²SCAN", "program": "The DFT code and BoltzTraP2 26.3.1", "known_error": "In our tests on 28 metals, its plasma frequencies missed the measured ones by 13% in the median and were mostly too high, most of all in the magnets Fe and FeSn, at 1.7 and 2.6 times the measured."}, "notes": ["BoltzTraP2 interpolated the bands from 2907 irreducible k-points. The sums over the Fermi surface are at 300 K, without spin–orbit coupling. The plasma frequency is Drude's, unscreened. All electrons are taken to have one mean free path λ, which isn't calculated. Correlations that make electrons heavier are left out."], "structure": {"cell": {"a": 3.786, "c": 7.625}, "sites": [["Ni", "1a", 0, 0, 0], ["Ag", "1b", 0, 0, 0.5], ["Zn", "1c", 0.5, 0.5, 0], ["Zn", "1d", 0.5, 0.5, 0.5], ["Zn", "4i", 0, 0.5, 0.2325]], "relaxed_in": "r²SCAN", "starting_structure": "a calculated one from the Alexandria database"}, "values": {"plasma_frequency_eV": 7.41, "rms_fermi_velocity_1e5_m_per_s": 11.1, "resistivity_times_mean_free_path_1e-16_ohm_m2": 10.2, "lowest_plasma_frequency_eV": 6.36, "highest_plasma_frequency_eV": 7.89, "resistivity_times_mean_free_path_along_best_axis_1e-16_ohm_m2": 9.24, "resistivity_times_mean_free_path_along_worst_axis_1e-16_ohm_m2": 13.0}, "ground_state": {"method": "r²SCAN", "program": "dft", "energy_above_hull_meV_per_atom": 61, "magnetic_order": "none"}, "notes_on_the_results": {"notes": ["The plasma frequency is 7.89 eV in the ab plane and 6.36 along c, with a root mean square of 7.41. On their own k-mesh, these sums have 0.24 states per eV and atom at the Fermi level.", "The resistivity times λ is 9.24 × 10⁻¹⁶ Ω m² in the ab plane and 13.0 along c, with a harmonic mean of 10.2."]}, "run_times": {"this_property": ["r²SCAN single point with band energies, 2 runs (8 atoms, 432 k-points): 15 s (bands at 75 k-points) and 20 s (bands at 175 k-points) on 4 vCPUs.", "r²SCAN single point with band energies, 8 runs (8 atoms, 432 k-points): from 10 s to 16 s (both of those: bands at 320 k-points) on 16 vCPUs (AMD EPYC), summing to 1.7 min.", "BoltzTraP2, band interpolation and Boltzmann transport, 5 runs (8 atoms, 4 bands): from 11 s (75 irreducible k-points) to 75 s (2,907 irreducible k-points) on 4 vCPUs (AMD EPYC), summing to 2.1 min.", "Together these used 38 vCPU-minutes."]}}